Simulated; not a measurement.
{"formula": "Tl2Mg(SO4)2·6H2O", "space_group": "P2_1/c", "property": "Bader charges", "method": {"name": "r²SCAN, with Bader's analysis of the density", "program": "our DFT code", "known_error": "In our tests on over 100 crystals, our DFT code's and VASP's mean charges of an element differed by 0.01 e in the median, and by about 0.3 e at most, in perchlorates, where our DFT code's match a calculation with all the electrons."}, "notes": ["Sites are numbered by element in the order of the structure's list, and are given only where an element's atoms differ by 0.05 e or more.", "A Bader charge is not an oxidation state: in a salt it's usually smaller, and in an alloy it also counts how the atoms share the space.", "Our own script averages the atoms' charges, and gives any maximum of the density on a bond between two like atoms of a non-metal or metalloid to those atoms.", "The values leave out spin–orbit coupling.", "The remaining notes are on the crystal's structure and ground state.", "The gap in r²SCAN is typically 20 to 30% too narrow, by our tests.", "With spin–orbit coupling a gap in r²SCAN is usually too narrow, so it needn't be nearer the real one than the gap without."], "caution": "The crystal's structure or ground state is in some doubt; see the notes after the results.", "structure": {"cell": {"a": 6.206, "b": 12.352, "c": 9.184, "beta": 105.94}, "sites": [["Tl", "4e", 0.3475, 0.1498, 0.6313], ["Mg", "2a", 0, 0, 0], ["H", "4e", 0.007, 0.6888, 0.6458], ["H", "4e", 0.0716, 0.5985, 0.7701], ["H", "4e", 0.0906, 0.1249, 0.2469], ["H", "4e", 0.3215, 0.0913, 0.2182], ["H", "4e", 0.3273, 0.6441, 0.5242], ["H", "4e", 0.3426, 0.5596, 0.4018], ["S", "4e", 0.2676, 0.6346, 0.0927], ["O", "4e", 0.021, 0.1129, 0.8336], ["O", "4e", 0.0544, 0.6738, 0.1189], ["O", "4e", 0.1637, 0.1076, 0.1682], ["O", "4e", 0.2219, 0.5695, 0.9525], ["O", "4e", 0.2968, 0.5681, 0.4949], ["O", "4e", 0.389, 0.5652, 0.222], ["O", "4e", 0.4126, 0.7283, 0.0831]], "relaxed_in": "r²SCAN", "starting_structure": "a calculated one from the Materials Project"}, "values": {"mean_charges_e": {"Tl": 0.86, "Mg": 1.78, "H": 0.64, "S": 4.06, "O": -1.38}, "charges_of_unlike_sites_e": {"O1": -1.31, "O2": -1.43, "O3": -1.31, "O4": -1.43, "O5": -1.32, "O6": -1.42, "O7": -1.43}, "mean_basin_volumes_Å3": {"Tl": 31.2, "Mg": 4.6, "H": 1.7, "S": 3.6, "O": 17.3}}, "ground_state": {"method": "r²SCAN", "program": "our DFT code", "energy_above_hull_meV_per_atom": 0, "magnetic_order": "none"}, "notes_on_the_results": {"notes": ["The remaining notes are on the crystal's structure and ground state.", "The ground state's band edges weren't searched for again with spin–orbit coupling, so its gap with that may be too wide."]}, "run_times": {"this_property": ["Our DFT code, r²SCAN single point with Bader charges (62 atoms, 60 k-points): 39 s on 16 vCPUs (AMD EPYC)."]}}